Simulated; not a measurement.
{"formula": "V2C", "space_group": "Pbcn", "property": "sound speeds, the Debye temperature, and rough estimates of the thermal conductivity", "method": {"name": "Christoffel's equation for sound, starting from the crystal as relaxed in vdW-DF-cx", "program": "VASP 6.6.1", "run_in": "vdW-DF-cx", "by_quantity": ["Debye temperature, longitudinal speed of sound, transverse speed of sound: vdW-DF-cx, from the elastic constants"], "in_general": "The elastic constants, from strained cells in the ground state's own method, give the speeds and the Debye temperature. Cahill's model gives the conductivity of a glass, and Slack's formula a rough one for the crystal, with no scattering calculated and the anharmonicity guessed from Poisson's ratio. In our test on 51 measured crystals, with r²SCAN's elastic constants, Slack's was typically off by a factor of 2.6, either way. The ground state's own program gives the stresses. Our own scripts fit the elastic constants to them, and apply the published formulas."}, "values": {"longitudinal_sound_speed_of_a_polycrystal_in_km/s": 8.48, "shear_sound_speed_of_a_polycrystal_in_km/s": 4.6, "Debye_mean_of_the_sound_speeds_in_km/s": 5.13, "highest_sound_speed_in_any_direction_in_km/s": 8.7, "lowest_sound_speed_in_any_direction_in_km/s": 4.19, "acoustic_impedance_of_a_polycrystal_in_MRayl": 50.0, "Debye_temperature_from_the_elastic_constants_in_K": 693, "least_lattice_thermal_conductivity_at_300_K_by_Cahill's_model_in_W/(m_K)": 1.47, "lattice_thermal_conductivity_at_300_K_by_Slack's_formula_in_W/(m_K)": null}, "structure": {"cell": {"a": 4.508, "b": 5.698, "c": 4.991}, "sites": [["V", "8d", 0.2439, 0.1178, 0.0762], ["C", "4c", 0, 0.3738, 0.25]], "relaxed_in": "vdW-DF-cx", "starting_structure": "a measured one from the Crystallography Open Database"}, "notes_on_the_results": {"notes": ["Sound, from the elastic constants by VASP's vdW-DF-cx: in a polycrystal 8.48 km/s lengthwise and 4.60 in shear, from a bulk modulus of 258 GPa, a shear modulus of 125 GPa and a density of 5.90 g/cm³. Its acoustic impedance is 50.0 MRayl.", "The three waves' speeds in km/s are 8.48, 4.90 and 4.72 along a; 8.22, 4.90 and 4.47 along b; 8.59, 4.72 and 4.47 along c. Over all directions they range from 4.19 to 8.70.", "Debye temperature: 693 K, from a mean speed of 5.13 km/s, which is over the single crystal's directions and weights the slowest waves most.", "Cahill's model gives 1.47 W/(m K) at 300 K for the conductivity that its lattice would have as a glass, which is roughly the least that it could have.", "In vdW-DF-cx it is a metal, whose electrons carry and scatter heat, so Slack's estimate is left out."]}, "run_times": {"this_calculation": ["The learned potential PET-OMat, finite-difference Hessian to precondition DFT's relaxation, 6 runs (12 atoms): 24 to 32 s each on 4 vCPUs (AMD EPYC), summing to 2.7 min.", "VASP, vdW-DF-cx relaxation in a fixed cell for the elastic constants, 6 runs (12 atoms, 1,560 k-points): from 33 min to 49 min (both of those: 3 steps) on 16 vCPUs (AMD EPYC), summing to 4.0 h.", "Together these used 65 vCPU-hours."]}}